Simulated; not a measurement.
{"formula": "DyFe2SiC", "space_group": "Cmcm", "property": "altermagnetism and spin splitting", "method": {"name": "r²SCAN", "program": "our DFT code", "known_error": "Its classing of a given order agreed with a second analysis for all 137 antiferromagnets in our tests, so it is as sure as the calculated order and structure."}, "notes": ["The class leaves out the moments of the 4f electrons that are held in the core, and so holds only while those have no order of their own.", "The remaining notes are on the crystal's structure and ground state.", "Dy is calculated as trivalent, with its 4f electrons held in the core, so their moment and levels are left out. Its PAW file is pslibrary's, regenerated with an added f projector that was set by agreement with VASP.", "r²SCAN can give a metal moments that are too large, or that the real one lacks, and can choose the wrong order."], "structure": {"cell": {"a": 3.596, "b": 10.654, "c": 7.045}, "sites": [["Dy", "4c", 0, 0.4579, 0.25], ["Fe", "8f", 0, 0.1665, 0.0549], ["Si", "4c", 0, 0.7333, 0.25], ["C", "4a", 0, 0, 0]], "relaxed_in": "r²SCAN", "starting_structure": "a calculated one from the Materials Project"}, "values": {"is_altermagnet_without_4f_moments": false, "largest_spin_moment_within_a_sphere_without_4f_moments_μB": 1.83, "best_other_order_less_best_altermagnet_meV_per_magnetic_atom": -119}, "ground_state": {"method": "r²SCAN", "program": "our DFT code", "energy_above_hull_meV_per_atom": 0, "magnetic_order_without_4f_moments": "antiferromagnetic"}, "notes_on_the_results": {"notes": ["In the calculated order, spins are parallel out to 3.60 Å, and opposed in all of the Fe–Fe pairs at 3.63 Å and in none at 4.30 Å. The real crystal's pattern can be another.", "It isn't an altermagnet, since a translation takes one spin's atoms to the other's, which makes the two spins' bands the same at every k-point. Of the orders that were searched, the best altermagnet lies 119 meV per Fe higher. That compares the best order of each sort on the structure and k-points of the search's rougher runs, and so leaves out what each gains by relaxing."]}}